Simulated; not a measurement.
{"formula": "FeTi(PO4)2", "space_group": "P1", "property": "Bader charges", "method": {"name": "r²SCAN+U (U = 2.5 eV on Fe and 1.4 eV on Ti), with Bader's analysis of the density", "program": "our DFT code", "known_error": "In our tests on over 100 crystals, our DFT code's and VASP's mean charges of an element differed by 0.01 e in the median, and by about 0.3 e at most, in perchlorates, where our DFT code's match a calculation with all the electrons."}, "notes": ["Sites are numbered by element in the order of the structure's list, and are given only where an element's atoms differ by 0.05 e or more.", "A Bader charge is not an oxidation state: in a salt it's usually smaller, and in an alloy it also counts how the atoms share the space.", "Our own script averages the atoms' charges, and gives any maximum of the density on a bond between two like atoms of a non-metal or metalloid to those atoms.", "The remaining notes are on the crystal's structure and ground state.", "In our tests on oxides, the gap in r²SCAN with a U missed measured ones by 0.5 eV on average, and was about as often too wide as too narrow.", "r²SCAN+U can choose the wrong magnetic order, or give one to a crystal that really has none.", "With a U, an order of the d orbitals can distort a crystal far more than it really does."], "caution": "The crystal's structure or ground state is in some doubt; see the notes after the results.", "values": {"mean_charges_e": {"Fe": 1.59, "Ti": 2.48, "P": 3.9, "O": -1.48}, "charges_of_unlike_sites_e": {"O1": -1.54, "O2": -1.49, "O3": -1.43, "O4": -1.54, "O5": -1.51, "O6": -1.54, "O7": -1.43, "O8": -1.54, "O9": -1.49, "O10": -1.5, "O11": -1.43, "O12": -1.44, "O13": -1.49, "O14": -1.5, "O15": -1.44, "O16": -1.44, "O17": -1.5, "O18": -1.5, "O19": -1.44, "O20": -1.44, "O21": -1.54, "O22": -1.49, "O23": -1.54, "O24": -1.44}, "mean_basin_volumes_Å3": {"Fe": 10.4, "Ti": 6.8, "P": 2.8, "O": 15.3}}, "structure": {"cell": {"a": 8.417, "b": 8.503, "c": 8.504, "alpha": 60.89, "beta": 61.22, "gamma": 61.18}, "sites": [["Fe", "1a", 0, 0, 0], ["Fe", "1a", 0.1384, 0.1376, 0.141], ["Fe", "1a", 0.4967, 0.4968, 0.497], ["Ti", "1a", 0.3497, 0.3487, 0.3492], ["Ti", "1a", 0.6394, 0.6409, 0.6428], ["Ti", "1a", 0.8539, 0.8535, 0.8535], ["P", "1a", 0.0409, 0.7401, 0.459], ["P", "1a", 0.2412, 0.5411, 0.9489], ["P", "1a", 0.455, 0.04, 0.7404], ["P", "1a", 0.5419, 0.9485, 0.2426], ["P", "1a", 0.7401, 0.456, 0.0422], ["P", "1a", 0.9451, 0.2434, 0.5411], ["O", "1a", 0.0373, 0.8978, 0.2709], ["O", "1a", 0.0811, 0.7373, 0.941], ["O", "1a", 0.1118, 0.309, 0.4912], ["O", "1a", 0.1818, 0.3898, 0.9739], ["O", "1a", 0.239, 0.5818, 0.4427], ["O", "1a", 0.2631, 0.0394, 0.8955], ["O", "1a", 0.3059, 0.4916, 0.1149], ["O", "1a", 0.3911, 0.9713, 0.1819], ["O", "1a", 0.4021, 0.5736, 0.7535], ["O", "1a", 0.4405, 0.2347, 0.5798], ["O", "1a", 0.4893, 0.1152, 0.3063], ["O", "1a", 0.5188, 0.8849, 0.6592], ["O", "1a", 0.5711, 0.7548, 0.4057], ["O", "1a", 0.5798, 0.4393, 0.2375], ["O", "1a", 0.6157, 0.9985, 0.8077], ["O", "1a", 0.658, 0.5162, 0.8872], ["O", "1a", 0.7393, 0.9426, 0.0831], ["O", "1a", 0.7481, 0.4047, 0.5715], ["O", "1a", 0.8031, 0.6196, 0.999], ["O", "1a", 0.8872, 0.6544, 0.5219], ["O", "1a", 0.8969, 0.2665, 0.0446], ["O", "1a", 0.9399, 0.0824, 0.7365], ["O", "1a", 0.9692, 0.185, 0.3904], ["O", "1a", 0.9976, 0.8044, 0.6209]], "relaxed_in": "r²SCAN+U (U = 2.5 eV on Fe and 1.4 eV on Ti)", "starting_structure": "a calculated one from the Materials Project"}, "ground_state": {"method": "r²SCAN+U", "program": "our DFT code", "energy_above_hull_meV_per_atom": 19, "magnetic_order": "antiferromagnetic"}, "notes_on_the_results": {"notes": ["The remaining notes are on the crystal's structure and ground state.", "The crystal's structure is within 0.1 Å of space group R3.", "The crystal's relaxation began in space group R3 with 36 atoms in the primitive cell, and didn't keep that symmetry."]}, "run_times": {"this_property": ["Our DFT code, r²SCAN+U single point with Bader charges (72 atoms, 72 k-points, spin-polarised): 10 min on 32 vCPUs (AMD EPYC)."]}}